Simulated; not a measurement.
{"material": "amorphous SiO₂/largely crystalline HfO₂ with an oxide layer of 75% Li and 25% W", "family": "dipole layers between amorphous silica and largely crystalline hafnia", "design": {"dopant": "Li", "codopant": "W", "share": 25}, "added_cations_1e14_per_cm2": {"Li": 5.44, "W": 1.81}, "method": "Learned potentials made this structure. NEP89 quenched the two films, and PET-MAD relaxed them, and then, with every mass set to 25 u, melted the middle of the stack at 5000 K, held it at 3200 K for 4.5 ps, cooled it to 1400 K in 9 ps and then to 100 K, and relaxed it. r²SCAN at 500 eV (PAW, Γ point, dipole correction) then relaxed it for up to 12 steps, towards 0.12 eV/Å. Atoms tagged 0 stayed where the potentials put them, and those tagged 2 moved as one body. The undoped stacks' and crystalline oxides' values were calculated beforehand in the DFT code, with the same PAW files. A threshold shift is the vacuum step of a blank, which is the same stack with a layer of HfO₂, less this stack's.", "check_against_measurements": "This method missed its check: for six elements, differences between mean shifts were 0.32 V off, where 0.25 was allowed and predicting no change gives 0.44. That supports a large change's direction, and not its size. The other quantities are unchecked. No measured shift was compared for Li. No measured shift was compared for W.", "limits": "There is no silicon channel, gate metal or fixed charge, and the layer was put at the interface by hand. The potentials have no explicit long-range electrostatics. PET-MAD's energies favour large dipoles more than r²SCAN's do, so it probably exaggerates differences between layers. The slab's free faces can set its gap. The melt's height is fixed by an assumed volume for each oxide, which the added thickness mostly repeats.", "note": "This is one small glass. Its step scatters from glass to glass by 0.6 to 1.2 V, depending on the layer, so only the mean of many is a prediction. A state's shares are as the DFT code divides it among the atoms, and another division would give other shares.", "zero_of_the_shifts": "The blank only adds HfO₂ to HfO₂, which should shift nothing, yet its vacuum step lies 0.26 ± 0.05 V from that of the stack with no layer, for an unknown cause. So the zero of these shifts is unsure by about that much, and those from the blank were mostly more negative than the measured ones.", "threshold_shift_of_all_cells_V": {"mean": -0.741, "standard_error": 0.079, "cells": 127, "mean_from_the_stack_with_no_layer": -0.474}, "r2SCAN": {"vacuum_step_hafnia_less_silica_eV": -1.072, "slab_gap_eV": 2.953, "highest_filled_state_shares": {"O": 0.93, "Si": 0.03, "Hf": 0.01, "Li": 0.03, "W": 0.0}, "lowest_empty_state_shares": {"O": 0.39, "Si": 0.01, "Hf": 0.03, "Li": 0.01, "W": 0.56}, "threshold_shift_V": -0.478, "largest_force_left_eV_per_angstrom": 0.103, "dopants": {"Li": {"effective_coordination_number": 3.12, "oxygen_bond_angstrom": 1.975, "share_of_its_oxygens_on_Si": 0.4, "share_of_its_oxygens_on_Hf": 0.8}, "W": {"effective_coordination_number": 5.3, "oxygen_bond_angstrom": 1.881, "share_of_its_oxygens_on_Si": 0.2, "share_of_its_oxygens_on_Hf": 0.7}}, "Si_O_Si_bridges": 41, "oxygens_on_one_Si": 14, "O_O_bonds": 0}, "structure_from_the_learned_potentials": {"cell_angstrom": [10.5, 10.5, 28.0], "elements": "O O Si O O O O O O O Si O O O Si Si O O Si Si O O Si Si O O Si O Si Si O Si Si Si Si Si O Si Si O Si O Si O O O O O Si O O O O O O Si O O O O O O O Si O O Si O O O O O Hf O O Hf O O O O O Hf Hf Hf O Hf O O O O Hf O O O Hf O O Hf Hf O O O O O O O Hf O O O Hf Hf Hf O O O O O O O O Hf O O O Hf Hf Hf O Hf O Hf O O Hf O O O O Hf Hf Hf O O O O Li O Li O W O Li O Li O O Li O W Li", "tags": "01011101001011010000100101111100011100000000010100001111011111011111100021121221221111222221221111221121121221112112212122112112122221121122122111111111111111111", "positions_angstrom": [[8.918, 8.432, 8.191], [3.976, 8.954, 16.872], [9.775, 1.052, 6.958], [7.374, 0.991, 11.074], [9.036, 9.503, 10.749], [2.04, 1.681, 9.005], [4.837, 8.443, 7.789], [9.512, 6.548, 12.82], [6.283, 1.078, 8.405], [0.777, 1.049, 6.37], [8.134, 1.873, 12.221], [5.702, 6.305, 5.361], [0.766, 0.17, 10.722], [5.057, 6.624, 9.832], [7.134, 6.383, 6.233], [10.054, 10.251, 11.73], [3.78, 4.45, 5.106], [2.109, 9.531, 5.245], [1.842, 8.138, 6.087], [5.511, 2.351, 7.76], [4.832, 1.108, 10.735], [2.535, 3.349, 7.06], [4.111, 5.93, 5.757], [7.822, 4.01, 10.203], [6.579, 3.515, 7.537], [5.345, 9.366, 11.858], [0.602, 1.348, 9.636], [2.19, 3.339, 12.09], [0.016, 6.631, 11.595], [8.78, 8.242, 9.774], [4.159, 5.885, 7.381], [8.142, 3.76, 7.259], [2.794, 3.078, 8.629], [2.127, 3.871, 13.645], [1.27, 3.862, 10.848], [8.343, 5.294, 16.27], [8.94, 2.442, 6.658], [2.239, 0.499, 5.944], [9.228, 8.556, 6.601], [8.087, 7.658, 5.831], [5.133, 6.892, 8.224], [8.111, 5.044, 6.234], [3.501, 2.99, 5.795], [4.367, 2.756, 8.828], [4.866, 2.257, 6.285], [0.384, 5.059, 11.354], [2.849, 6.98, 5.438], [7.263, 8.93, 14.134], [3.508, 9.333, 8.119], [3.264, 0.193, 7.225], [6.653, 6.576, 7.775], [2.259, 8.384, 7.656], [9.808, 7.084, 10.194], [1.394, 7.448, 11.798], [6.974, 0.203, 16.399], [4.169, 10.181, 11.069], [0.204, 7.961, 6.144], [2.246, 4.232, 9.603], [8.455, 3.385, 11.611], [7.41, 1.895, 13.648], [6.497, 3.096, 10.061], [10.463, 9.329, 12.978], [8.663, 4.085, 8.77], [6.239, 1.497, 10.056], [3.579, 9.57, 9.699], [7.221, 7.979, 10.1], [6.413, 6.756, 10.742], [0.223, 2.722, 10.392], [2.655, 5.358, 13.922], [9.102, 10.183, 6.349], [2.8, 1.732, 5.013], [9.939, 0.973, 8.578], [10.215, 7.949, 22.561], [4.812, 10.495, 19.25], [8.381, 4.922, 19.385], [6.715, 2.701, 22.563], [1.503, 5.088, 19.312], [1.468, 3.994, 22.935], [3.215, 1.226, 21.173], [6.966, 2.243, 18.086], [10.214, 9.2, 20.977], [3.215, 2.7, 22.561], [3.812, 3.275, 16.297], [10.253, 0.408, 17.997], [3.768, 7.765, 13.199], [7.751, 8.69, 16.244], [8.465, 1.555, 22.987], [3.215, 6.477, 21.175], [6.716, 6.476, 21.175], [8.464, 9.244, 22.935], [8.466, 5.364, 21.462], [10.337, 2.428, 18.368], [10.216, 6.478, 21.171], [1.464, 1.553, 22.985], [0.017, 3.21, 15.978], [7.032, 5.088, 17.177], [2.033, 0.13, 14.445], [10.215, 4.251, 18.935], [3.215, 7.95, 22.562], [4.965, 1.554, 22.986], [2.765, 7.503, 18.647], [1.398, 0.057, 19.338], [10.215, 1.227, 21.174], [3.582, 5.447, 16.601], [8.473, 3.969, 15.284], [4.966, 6.804, 22.987], [3.462, 6.762, 15.015], [6.714, 9.199, 20.978], [10.214, 3.951, 20.98], [4.624, 9.847, 14.499], [6.701, 0.191, 18.431], [7.361, 2.094, 15.614], [6.716, 7.949, 22.562], [6.865, 8.655, 17.985], [8.389, 6.813, 15.762], [4.961, 3.994, 22.936], [8.462, 3.996, 22.937], [2.013, 8.109, 15.03], [6.715, 1.227, 21.175], [4.377, 3.558, 18.314], [8.468, 6.803, 22.987], [4.965, 0.113, 21.462], [8.588, 0.183, 19.184], [0.563, 3.711, 14.114], [3.215, 3.95, 20.977], [3.329, 5.637, 18.583], [6.452, 4.052, 18.731], [1.464, 0.114, 21.46], [5.176, 5.719, 19.373], [4.965, 5.364, 21.463], [4.964, 9.244, 22.935], [8.464, 0.115, 21.462], [6.715, 3.949, 20.979], [1.73, 10.049, 17.025], [3.016, 9.428, 18.698], [1.463, 9.244, 22.933], [1.792, 3.292, 16.755], [5.688, 3.051, 15.697], [3.215, 9.198, 20.978], [10.215, 2.7, 22.563], [1.96, 8.84, 13.07], [1.464, 5.364, 21.463], [1.464, 6.804, 22.987], [3.832, 1.208, 16.562], [7.346, 5.465, 10.62], [5.43, 7.298, 14.991], [9.46, 4.665, 13.056], [9.51, 9.339, 16.83], [3.378, 2.533, 19.571], [9.499, 1.519, 16.182], [3.259, 10.242, 15.741], [6.197, 7.003, 12.337], [2.795, 1.406, 13.119], [2.975, 10.314, 12.115], [8.906, 8.094, 13.405], [9.537, 1.118, 12.401], [3.131, 2.849, 14.378], [0.623, 8.771, 16.083], [9.829, 4.945, 17.024], [5.61, 8.402, 13.478], [6.499, 7.489, 19.428]]}, "structure_after_r2SCAN": {"cell_angstrom": [10.5, 10.5, 28.0], "elements": "O O Si O O O O O O O Si O O O Si Si O O Si Si O O Si Si O O Si O Si Si O Si Si Si Si Si O Si Si O Si O Si O O O O O Si O O O O O O Si O O O O O O O Si O O Si O O O O O Hf O O Hf O O O O O Hf Hf Hf O Hf O O O O Hf O O O Hf O O Hf Hf O O O O O O O Hf O O O Hf Hf Hf O O O O O O O O Hf O O O Hf Hf Hf O Hf O Hf O O Hf O O O O Hf Hf Hf O O O O Li O Li O W O Li O Li O O Li O W Li", "tags": "01011101001011010000100101111100011100000000010100001111011111011111100021121221221111222221221111221121121221112112212122112112122221121122122111111111111111111", "positions_angstrom": [[8.918, 8.432, 8.191], [3.922, 8.898, 16.89], [9.775, 1.052, 6.958], [7.395, 0.982, 11.048], [9.054, 9.495, 10.748], [2.037, 1.684, 9.001], [4.837, 8.443, 7.789], [9.525, 6.572, 12.823], [6.283, 1.078, 8.405], [0.777, 1.049, 6.37], [8.128, 1.864, 12.211], [5.702, 6.305, 5.361], [0.767, 0.188, 10.727], [5.058, 6.626, 9.83], [7.134, 6.383, 6.233], [10.063, 10.253, 11.734], [3.78, 4.45, 5.106], [2.109, 9.531, 5.245], [1.842, 8.138, 6.087], [5.511, 2.351, 7.76], [4.841, 1.091, 10.737], [2.535, 3.349, 7.06], [4.111, 5.93, 5.757], [7.818, 4.005, 10.205], [6.579, 3.515, 7.537], [5.338, 9.345, 11.872], [0.599, 1.358, 9.637], [2.156, 3.319, 12.095], [0.02, 6.638, 11.587], [8.783, 8.238, 9.775], [4.159, 5.885, 7.381], [8.142, 3.76, 7.259], [2.794, 3.078, 8.629], [2.075, 3.852, 13.65], [1.261, 3.863, 10.847], [8.264, 5.279, 16.272], [8.94, 2.442, 6.658], [2.239, 0.499, 5.944], [9.228, 8.556, 6.601], [8.087, 7.658, 5.831], [5.133, 6.892, 8.224], [8.111, 5.044, 6.234], [3.501, 2.99, 5.795], [4.367, 2.756, 8.828], [4.866, 2.257, 6.285], [0.385, 5.065, 11.36], [2.849, 6.98, 5.438], [7.227, 8.911, 14.145], [3.508, 9.333, 8.119], [3.264, 0.193, 7.225], [6.653, 6.576, 7.775], [2.259, 8.384, 7.656], [9.799, 7.066, 10.184], [1.392, 7.466, 11.766], [6.906, 0.195, 16.396], [4.174, 10.165, 11.075], [0.204, 7.961, 6.144], [2.247, 4.23, 9.606], [8.448, 3.378, 11.613], [7.368, 1.874, 13.622], [6.491, 3.092, 10.065], [10.473, 9.336, 12.983], [8.663, 4.085, 8.77], [6.243, 1.491, 10.054], [3.582, 9.565, 9.698], [7.225, 7.977, 10.106], [6.414, 6.751, 10.74], [0.207, 2.738, 10.37], [2.616, 5.34, 13.91], [9.102, 10.183, 6.349], [2.8, 1.732, 5.013], [9.939, 0.973, 8.578], [10.047, 7.869, 22.568], [4.669, 10.434, 19.255], [8.227, 4.874, 19.398], [6.546, 2.621, 22.571], [1.344, 5.048, 19.32], [1.3, 3.914, 22.942], [3.047, 1.146, 21.181], [6.837, 2.227, 18.102], [10.045, 9.12, 20.985], [3.047, 2.62, 22.568], [3.756, 3.242, 16.296], [10.118, 0.383, 18.037], [3.742, 7.718, 13.193], [7.695, 8.687, 16.26], [8.297, 1.475, 22.995], [3.047, 6.397, 21.183], [6.548, 6.396, 21.182], [8.295, 9.164, 22.943], [8.297, 5.284, 21.47], [10.232, 2.402, 18.357], [10.048, 6.398, 21.179], [1.296, 1.473, 22.993], [-0.053, 3.194, 15.986], [6.95, 5.055, 17.173], [2.047, 0.109, 14.444], [10.067, 4.212, 18.951], [3.047, 7.87, 22.57], [4.796, 1.474, 22.994], [2.653, 7.435, 18.631], [1.24, -0.035, 19.339], [10.046, 1.147, 21.182], [3.5, 5.41, 16.594], [8.406, 3.968, 15.27], [4.797, 6.724, 22.995], [3.421, 6.73, 15.018], [6.546, 9.119, 20.986], [10.046, 3.871, 20.988], [4.598, 9.784, 14.518], [6.557, 0.184, 18.41], [7.301, 2.081, 15.586], [6.548, 7.869, 22.57], [6.789, 8.655, 17.983], [8.326, 6.804, 15.78], [4.793, 3.915, 22.943], [8.293, 3.916, 22.945], [1.97, 8.072, 15.035], [6.547, 1.147, 21.183], [4.248, 3.502, 18.318], [8.299, 6.723, 22.995], [4.797, 0.034, 21.47], [8.441, 0.17, 19.183], [0.515, 3.704, 14.129], [3.046, 3.87, 20.985], [3.178, 5.556, 18.57], [6.334, 4.038, 18.735], [1.296, 0.034, 21.467], [5.017, 5.661, 19.376], [4.796, 5.284, 21.47], [4.796, 9.164, 22.943], [8.295, 0.035, 21.47], [6.546, 3.869, 20.987], [1.697, 10.027, 17.023], [2.894, 9.357, 18.712], [1.295, 9.164, 22.941], [1.723, 3.262, 16.756], [5.63, 3.034, 15.685], [3.047, 9.118, 20.985], [10.047, 2.62, 22.571], [1.962, 8.819, 13.075], [1.296, 5.284, 21.47], [1.296, 6.724, 22.995], [3.825, 1.176, 16.567], [7.343, 5.459, 10.617], [5.406, 7.228, 14.978], [9.437, 4.691, 13.082], [9.458, 9.32, 16.844], [3.229, 2.469, 19.567], [9.404, 1.516, 16.177], [3.225, 10.204, 15.769], [6.182, 6.98, 12.337], [2.833, 1.382, 13.132], [2.968, 10.294, 12.109], [8.927, 8.118, 13.442], [9.529, 1.115, 12.408], [3.073, 2.826, 14.386], [0.595, 8.728, 16.13], [9.734, 4.923, 17.045], [5.585, 8.356, 13.49], [6.367, 7.492, 19.442]]}, "run_times": ["melt and quench of 2 cells with the learned potential PET-MAD, 64 runs (161 atoms): 2,930 to 5,419 s each on 4 vCPUs (AMD EPYC, Intel Xeon).", "r²SCAN relaxation, 127 runs (161 atoms): 95 to 744 s each on 16 vCPUs (AMD EPYC, Intel Xeon).", "HSE06 single point, 4 runs (161 atoms): 447 to 603 s each on 16 vCPUs (AMD EPYC, Intel Xeon)."]}